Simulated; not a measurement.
{"material": "amorphous SiO₂/largely crystalline HfO₂ with an oxide layer of 75% Ta and 25% Cs", "family": "dipole layers between amorphous silica and largely crystalline hafnia", "design": {"dopant": "Ta", "codopant": "Cs", "share": 25}, "added_cations_1e14_per_cm2": {"Cs": 1.81, "Ta": 5.44}, "method": "Learned potentials made this structure. NEP89 quenched the two films, and PET-MAD relaxed them, and then, with every mass set to 25 u, melted the middle of the stack at 5000 K, held it at 3200 K for 4.5 ps, cooled it to 1400 K in 9 ps and then to 100 K, and relaxed it. r²SCAN at 500 eV (PAW, Γ point, dipole correction) then relaxed it for up to 12 steps, towards 0.12 eV/Å. Atoms tagged 0 stayed where the potentials put them, and those tagged 2 moved as one body. The undoped stacks' and crystalline oxides' values were calculated beforehand in the DFT code, with the same PAW files. A threshold shift is the vacuum step of a blank, which is the same stack with a layer of HfO₂, less this stack's.", "check_against_measurements": "This method missed its check: for six elements, differences between mean shifts were 0.32 V off, where 0.25 was allowed and predicting no change gives 0.44. That supports a large change's direction, and not its size. The other quantities are unchecked. No measured shift was compared for Cs.", "limits": "There is no silicon channel, gate metal or fixed charge, and the layer was put at the interface by hand. The potentials have no explicit long-range electrostatics. PET-MAD's energies favour large dipoles more than r²SCAN's do, so it probably exaggerates differences between layers. The slab's free faces can set its gap. The melt's height is fixed by an assumed volume for each oxide, which the added thickness mostly repeats.", "note": "This is one small glass. Its step scatters from glass to glass by 0.6 to 1.2 V, depending on the layer, so only the mean of many is a prediction. A state's shares are as the DFT code divides it among the atoms, and another division would give other shares.", "zero_of_the_shifts": "The blank only adds HfO₂ to HfO₂, which should shift nothing, yet its vacuum step lies 0.26 ± 0.05 V from that of the stack with no layer, for an unknown cause. So the zero of these shifts is unsure by about that much, and those from the blank were mostly more negative than the measured ones.", "threshold_shift_of_all_cells_V": {"mean": -0.837, "standard_error": 0.093, "cells": 128, "mean_from_the_stack_with_no_layer": -0.572}, "r2SCAN": {"vacuum_step_hafnia_less_silica_eV": -0.708, "slab_gap_eV": 3.271, "highest_filled_state_shares": {"Si": 0.05, "O": 0.93, "Hf": 0.0, "Ta": 0.0, "Cs": 0.01}, "lowest_empty_state_shares": {"Si": 0.0, "O": 0.33, "Hf": 0.03, "Ta": 0.64, "Cs": 0.0}, "threshold_shift_V": -1.087, "largest_force_left_eV_per_angstrom": 0.118, "dopants": {"Cs": {"effective_coordination_number": 7.85, "oxygen_bond_angstrom": 3.15, "share_of_its_oxygens_on_Si": 0.65, "share_of_its_oxygens_on_Hf": 0.18}, "Ta": {"effective_coordination_number": 4.93, "oxygen_bond_angstrom": 1.932, "share_of_its_oxygens_on_Si": 0.19, "share_of_its_oxygens_on_Hf": 0.58}}, "Si_O_Si_bridges": 45, "oxygens_on_one_Si": 6, "O_O_bonds": 0}, "structure_from_the_learned_potentials": {"cell_angstrom": [10.5, 10.5, 30.0], "elements": "Si O O Si O O Si O O O O O O O O O O O Si Si O Si O O O O Si Si O O Si O O Si Si O Si O Si Si O O O O Si Si O O O O O O O Si Si O O O Si Si Si O O Si O O O Si O O O Si O O O O Hf O O O O Hf O O O O Hf O O O O O O Hf O Hf O O Hf O O O O Hf Hf Hf Hf Hf O Hf Hf Hf Hf O Hf Hf Hf O Hf O O O O Hf O Hf O O O O O O O O O O Hf O O Hf O Hf O O O O O O O O Ta Ta O Ta Ta O O O O Ta O Cs O Cs O Ta O O", "tags": "001001101000110110010000100110111011001001111000011011011100100101110101111211211112112222121222212212221121211121221122111221112212122211222112111111111111111111111111", "positions_angstrom": [[9.808, 4.388, 6.116], [6.827, 3.411, 7.91], [9.579, 6.549, 12.168], [0.954, 9.727, 6.563], [6.502, 7.398, 5.567], [4.726, 6.181, 9.846], [3.644, 4.941, 9.528], [2.878, 5.903, 8.472], [8.548, 7.683, 9.914], [0.759, 0.532, 5.578], [5.803, 4.938, 6.119], [9.678, 7.114, 7.571], [6.191, 5.593, 12.832], [4.526, 0.728, 11.639], [9.866, 4.404, 7.73], [3.146, 8.281, 9.615], [9.59, 1.194, 12.272], [4.779, 7.23, 7.404], [6.358, 0.833, 6.551], [8.778, 1.3, 10.87], [8.28, 4.0, 5.722], [10.03, 7.358, 6.008], [0.396, 3.266, 5.623], [7.738, 0.859, 7.45], [6.445, 4.376, 10.345], [0.888, 8.255, 5.882], [6.811, 3.658, 6.313], [9.542, 7.915, 11.232], [2.179, 10.092, 11.244], [4.859, 0.7, 7.267], [9.903, 3.781, 9.218], [2.72, 7.799, 12.266], [5.942, 2.906, 12.357], [3.263, 0.778, 7.702], [5.87, 3.4, 9.191], [2.833, 4.572, 10.86], [3.914, 7.117, 8.747], [10.159, 9.804, 7.585], [5.87, 1.612, 11.406], [6.037, 6.415, 6.762], [4.265, 3.652, 8.728], [0.617, 7.596, 16.458], [5.867, 1.916, 9.814], [9.563, 5.109, 10.082], [2.793, 7.937, 13.898], [0.844, 1.93, 6.428], [7.196, 6.24, 7.921], [6.655, 10.052, 5.57], [10.175, 5.834, 5.441], [2.268, 2.15, 11.548], [8.904, 2.667, 9.962], [2.39, 1.992, 6.991], [0.58, 8.122, 10.679], [3.054, 0.888, 10.909], [7.415, 8.677, 5.964], [8.91, 9.046, 12.18], [0.911, 3.308, 9.62], [3.202, 0.965, 9.301], [9.21, 0.554, 8.097], [8.287, 7.394, 8.339], [1.597, 3.542, 11.081], [6.299, 2.237, 5.706], [8.869, 8.301, 5.32], [2.129, 8.517, 10.928], [10.222, 1.77, 7.628], [8.32, 4.187, 12.268], [7.308, 0.834, 11.559], [6.662, 4.373, 12.003], [7.6, 8.695, 7.607], [9.112, 0.236, 9.685], [2.43, 9.941, 7.231], [9.599, 4.995, 11.697], [6.138, 0.063, 20.806], [4.317, 0.391, 15.542], [4.707, 2.849, 18.991], [6.275, 9.024, 24.669], [4.533, 1.518, 20.595], [2.837, 0.16, 21.006], [2.777, 9.026, 24.671], [9.68, 0.224, 20.966], [0.979, 3.037, 18.784], [5.357, 6.64, 17.519], [6.306, 10.474, 17.109], [4.522, 6.621, 22.666], [6.13, 5.457, 20.947], [6.737, 5.339, 17.756], [4.52, 2.623, 24.242], [9.773, 6.585, 24.627], [1.023, 9.345, 22.857], [2.773, 3.771, 24.68], [0.484, 4.187, 12.083], [6.271, 1.33, 24.613], [9.734, 2.81, 20.847], [2.774, 10.46, 23.137], [1.016, 1.375, 22.658], [6.275, 10.461, 23.14], [4.519, 1.37, 22.657], [2.774, 5.403, 20.948], [9.775, 10.465, 23.143], [9.775, 9.028, 24.675], [10.028, 5.562, 20.968], [4.524, 9.343, 22.851], [8.024, 1.374, 22.661], [4.525, 7.877, 24.247], [0.862, 1.803, 20.626], [8.089, 1.816, 20.572], [1.021, 2.623, 24.247], [7.796, 1.644, 17.032], [6.268, 3.772, 24.67], [1.036, 6.514, 20.438], [6.29, 4.165, 19.366], [4.494, 1.575, 17.142], [8.026, 7.877, 24.248], [7.774, 2.972, 18.827], [6.272, 5.211, 23.146], [2.772, 5.212, 23.153], [4.471, 6.636, 20.612], [8.051, 0.559, 18.883], [1.024, 7.879, 24.252], [9.772, 1.332, 24.618], [1.668, 5.7, 18.483], [4.435, 5.372, 19.001], [7.997, 8.498, 19.271], [9.774, 5.215, 23.154], [8.027, 6.623, 22.665], [2.853, 4.007, 19.081], [6.095, 2.57, 16.672], [4.193, 0.247, 18.847], [8.024, 4.097, 22.86], [8.028, 9.346, 22.855], [1.014, 0.384, 19.176], [2.774, 6.584, 24.624], [9.854, 9.89, 17.251], [2.769, 1.33, 24.608], [1.023, 4.098, 22.865], [6.277, 6.581, 24.618], [9.618, 9.604, 19.21], [3.628, 6.271, 16.666], [4.519, 4.094, 22.855], [8.022, 2.625, 24.247], [9.771, 3.774, 24.68], [6.432, 9.614, 19.023], [0.657, 8.368, 19.627], [1.02, 6.626, 22.67], [1.269, 1.047, 16.14], [9.544, 2.634, 16.793], [6.143, 8.009, 16.329], [0.979, 4.45, 16.029], [8.179, 1.191, 15.005], [2.224, 6.572, 14.558], [1.777, 6.151, 16.418], [8.681, 0.037, 13.607], [6.862, 9.711, 14.013], [0.87, 2.738, 16.91], [5.541, 9.467, 15.284], [2.966, 8.011, 20.349], [9.967, 9.742, 14.628], [4.35, 8.346, 14.295], [2.75, 2.714, 20.637], [2.43, 9.567, 19.35], [6.262, 2.682, 20.935], [8.286, 5.662, 15.077], [5.296, 7.889, 19.135], [5.93, 8.113, 11.645], [2.967, 2.952, 17.196], [0.845, 9.622, 16.076], [1.954, 9.145, 14.563], [2.327, 9.301, 17.484]]}, "structure_after_r2SCAN": {"cell_angstrom": [10.5, 10.5, 30.0], "elements": "Si O O Si O O Si O O O O O O O O O O O Si Si O Si O O O O Si Si O O Si O O Si Si O Si O Si Si O O O O Si Si O O O O O O O Si Si O O O Si Si Si O O Si O O O Si O O O Si O O O O Hf O O O O Hf O O O O Hf O O O O O O Hf O Hf O O Hf O O O O Hf Hf Hf Hf Hf O Hf Hf Hf Hf O Hf Hf Hf O Hf O O O O Hf O Hf O O O O O O O O O O Hf O O Hf O Hf O O O O O O O O Ta Ta O Ta Ta O O O O Ta O Cs O Cs O Ta O O", "tags": "001001101000110110010000100110111011001001111000011011011100100101110101111211211112112222121222212212221121211121221122111221112212122211222112111111111111111111111111", "positions_angstrom": [[9.808, 4.388, 6.116], [6.827, 3.411, 7.91], [9.654, 6.511, 12.133], [0.954, 9.727, 6.563], [6.502, 7.398, 5.567], [4.712, 6.179, 9.853], [3.637, 4.938, 9.526], [2.878, 5.903, 8.472], [8.595, 7.615, 9.897], [0.759, 0.532, 5.578], [5.803, 4.938, 6.119], [9.678, 7.114, 7.571], [6.22, 5.616, 12.802], [4.556, 0.704, 11.633], [9.866, 4.404, 7.73], [3.181, 8.352, 9.489], [9.694, 1.211, 12.125], [4.779, 7.23, 7.404], [6.358, 0.833, 6.551], [8.782, 1.303, 10.802], [8.28, 4.0, 5.722], [10.03, 7.358, 6.008], [0.396, 3.266, 5.623], [7.738, 0.859, 7.45], [6.446, 4.368, 10.344], [0.888, 8.255, 5.882], [6.811, 3.658, 6.313], [9.645, 7.846, 11.159], [2.201, 10.05, 11.228], [4.859, 0.7, 7.267], [9.91, 3.747, 9.196], [2.937, 7.684, 12.016], [5.957, 2.899, 12.353], [3.263, 0.778, 7.702], [5.87, 3.396, 9.192], [2.821, 4.544, 10.843], [3.914, 7.117, 8.747], [10.159, 9.804, 7.585], [5.889, 1.608, 11.402], [6.037, 6.415, 6.762], [4.265, 3.652, 8.728], [0.829, 7.375, 16.085], [5.865, 1.912, 9.81], [9.588, 5.062, 10.078], [3.023, 7.742, 13.649], [0.844, 1.93, 6.428], [7.196, 6.24, 7.921], [6.655, 10.052, 5.57], [10.175, 5.834, 5.441], [2.3, 2.119, 11.549], [8.862, 2.647, 9.871], [2.39, 1.992, 6.991], [0.67, 8.035, 10.587], [3.077, 0.852, 10.912], [7.415, 8.677, 5.964], [9.028, 9.027, 12.025], [0.903, 3.246, 9.62], [3.215, 0.955, 9.303], [9.21, 0.554, 8.097], [8.287, 7.394, 8.339], [1.606, 3.493, 11.072], [6.299, 2.237, 5.706], [8.869, 8.301, 5.32], [2.202, 8.494, 10.828], [10.222, 1.77, 7.628], [8.332, 4.158, 12.248], [7.342, 0.85, 11.531], [6.675, 4.37, 12.005], [7.6, 8.695, 7.607], [9.09, 0.198, 9.661], [2.43, 9.941, 7.231], [9.623, 4.949, 11.688], [6.328, -0.15, 20.41], [4.485, 0.307, 15.172], [4.888, 2.678, 18.656], [6.478, 8.812, 24.305], [4.729, 1.324, 20.233], [3.032, -0.046, 20.65], [2.98, 8.815, 24.307], [9.874, 0.022, 20.613], [1.193, 2.83, 18.436], [5.54, 6.478, 17.208], [6.439, 10.464, 16.785], [4.725, 6.409, 22.302], [6.318, 5.267, 20.594], [6.956, 5.221, 17.45], [4.723, 2.412, 23.879], [9.976, 6.373, 24.264], [1.227, 9.134, 22.494], [2.977, 3.56, 24.316], [0.493, 4.126, 12.08], [6.474, 1.119, 24.25], [9.939, 2.599, 20.49], [2.977, 10.249, 22.773], [1.219, 1.164, 22.294], [6.479, 10.25, 22.777], [4.723, 1.159, 22.293], [2.969, 5.195, 20.586], [9.978, 10.253, 22.78], [9.978, 8.817, 24.311], [10.228, 5.36, 20.6], [4.728, 9.132, 22.488], [8.227, 1.163, 22.297], [4.728, 7.666, 23.883], [1.063, 1.593, 20.266], [8.291, 1.615, 20.227], [1.224, 2.411, 23.884], [7.945, 1.597, 16.766], [6.472, 3.56, 24.306], [1.225, 6.318, 20.083], [6.479, 4.0, 19.021], [4.67, 1.485, 16.782], [8.23, 7.666, 23.884], [7.994, 2.828, 18.508], [6.475, 5.0, 22.782], [2.975, 5.001, 22.789], [4.654, 6.45, 20.269], [8.26, 0.381, 18.513], [1.227, 7.668, 23.888], [9.975, 1.121, 24.254], [1.867, 5.504, 18.13], [4.635, 5.197, 18.649], [8.161, 8.307, 18.921], [9.977, 5.003, 22.79], [8.23, 6.412, 22.301], [3.052, 3.827, 18.756], [6.252, 2.533, 16.371], [4.339, 0.095, 18.476], [8.228, 3.886, 22.496], [8.231, 9.134, 22.491], [1.204, 0.172, 18.818], [2.977, 6.372, 24.26], [10.074, 9.59, 16.93], [2.973, 1.118, 24.244], [1.226, 3.887, 22.502], [6.48, 6.37, 24.254], [9.787, 9.388, 18.874], [3.835, 6.128, 16.332], [4.722, 3.883, 22.491], [8.225, 2.414, 23.883], [9.974, 3.562, 24.316], [6.611, 9.422, 18.619], [0.84, 8.175, 19.297], [1.223, 6.414, 22.306], [1.516, 0.848, 15.89], [9.748, 2.481, 16.472], [6.323, 8.024, 16.238], [1.148, 4.27, 15.659], [8.297, 1.152, 14.769], [2.469, 6.345, 14.222], [1.991, 5.936, 16.082], [8.851, -0.012, 13.43], [7.058, 9.59, 13.821], [1.07, 2.564, 16.566], [5.705, 9.377, 15.047], [3.139, 7.806, 20.017], [10.196, 9.724, 14.37], [4.559, 8.182, 14.076], [2.947, 2.508, 20.291], [2.616, 9.366, 19.014], [6.457, 2.482, 20.572], [8.624, 5.753, 15.057], [5.478, 7.714, 18.838], [6.068, 8.124, 11.457], [3.163, 2.877, 16.833], [1.087, 9.426, 15.797], [2.13, 8.94, 14.246], [2.564, 9.068, 17.142]]}, "run_times": ["melt and quench of 2 cells with the learned potential PET-MAD, 64 runs (168 atoms): 2,110 to 6,771 s each on 4 vCPUs (AMD EPYC, Intel Xeon).", "r²SCAN relaxation, 128 runs (168 atoms): 144 to 1,174 s each on 16 vCPUs (AMD EPYC, Intel Xeon).", "HSE06 single point, 4 runs (168 atoms): 467 to 1,101 s each on 16 vCPUs (AMD EPYC)."]}